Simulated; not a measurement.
{"property": "adsorption energy", "adsorbate": "SiH4", "adsorbate_name": "silane", "adsorbate_formula": "H4Si", "surface": "bare wurtzite ZnO(10-10)", "series": ["Adsorption of the hydrides of Si, P, S and Cl on bare wurtzite ZnO(10-10), changing the element", "Adsorption of the chlorosilanes on bare wurtzite ZnO(10-10), changing the number of Cl", "Adsorption of the dimethylaminosilanes on bare wurtzite ZnO(10-10), changing the number of amino groups", "Adsorption of the compounds SiX4 on bare wurtzite ZnO(10-10), changing the ligands", "Adsorption of the compounds MH4 on bare wurtzite ZnO(10-10), changing the central atom M", "Adsorption of SiH4 on the bare nonpolar faces of hexagonal semiconductors, changing the compound", "Adsorption of SiH4 on bare oxides, changing the oxide", "Adsorption of SiH4 on wurtzite ZnO(10-10), changing how the surface is ended"], "definition": "The energy of the slab with one adsorbate, less those of the relaxed clean slab and the free adsorbate, so that a negative one means binding. It has no zero-point, thermal or spin–orbit term.", "method": "Plane-wave PAW DFT, with a dipole correction and Gaussian smearing of 0.01 eV, extrapolated to none. r²SCAN+rVV10 relaxed the slabs at a cutoff of 570 eV with the Γ point. rev-vdW-DF2, RPBE-D3, HSE06-D3 and ωB97M-V are self-consistent single points on those structures, at 510 eV (570 for ωB97M-V). D3 is the dftd3 library's, with zero damping for RPBE and Becke–Johnson damping for HSE06. The free adsorbate is in a box, at Γ. The DFT code's cutoffs are the middle of a smooth edge, and its single points have its search for lower electronic states. The slab's runs have no spin, and that with the adsorbate was tested for a magnetic state.", "slab": "The slab was cut from the bulk crystal, with 4 bilayers, of which the lowest 2 are held. Its back is bare and relaxed. Its cell has 64 Zn and 64 O, and one adsorbate on one side, which is 0.75 per nm².", "search": "The learned potential PET-MAD with D3 proposed poses from 80 starts and 48 further moves, and a second search proposed other sites for a product. DFT took a few steps in 10 trials, and went on to relax 5. The search was for the whole molecule, and didn't look for its reactions, whose products may lie much lower. Starts were put in contact, so a barrier may lie between the gas and a structure here.", "known_errors": "Against 25 measured energies of small molecules on bare MgO, TiO₂ and ZnO, r²SCAN+rVV10 passed our check. It missed them by 0.12 eV on average (20% of their mean), always binding too strongly, and changes between like cases by 0.08 eV (23%). The other methods' errors in the energies were 9% in rev-vdW-DF2, 17% in RPBE-D3, 24% in HSE06-D3 and 19% in ωB97M-V. None of those adsorbates had Si, so this case counts as unchecked. In 76 adsorptions of molecules on silicon and, less often, its oxide and nitride, mostly weak ones, the mean differences from our values corrected to CCSD(T) were 8% (0.05 eV) for r²SCAN+rVV10, 10% for rev-vdW-DF2, 12% for ωB97M-V, 15% for RPBE-D3 and 17% for HSE06-D3. In 70 random cases, two searches that were at least as thorough as this one differed by over 0.05 eV in five (by up to 1.2 eV, or about 50%), and in a sixth only one of them found a minimum with the molecule whole. So a lower structure is missed in a few per cent or more. In 25 cases, 1.3 to 2 times the area moved the energy by 0.02 eV on average (1%), and 0.19 at most. In 27 cases on nine crystalline faces, a slab half as thick again moved it by 0.01 eV on average (1%) and 0.08 at most, but on rutile TiO₂(110) the thickness moved it by up to 0.3 eV (12%).", "adsorption_energy_eV": {"r²SCAN+rVV10": -0.53, "rev-vdW-DF2": -0.44, "RPBE-D3": -0.53, "HSE06-D3": -0.56, "ωB97M-V": -0.5}, "agreement": "The 5 functionals agree on the sign. They span 0.12 eV, or 23% of r²SCAN+rVV10's value.", "lower_product_from_another_start": {"about": "So in r²SCAN+rVV10 the whole adsorbate is at best metastable. The barrier to this wasn't calculated and may be high, and other products may lie lower.", "binding": "It is split into SiH3 (bonded to the surface's O) and H (bonded to the surface's Zn). Within the adsorbate 1 Si–H bond opened.", "energy_from_the_same_zero_eV": {"r²SCAN+rVV10": -1.67, "rev-vdW-DF2": -1.49, "RPBE-D3": -1.57, "HSE06-D3": -1.67, "ωB97M-V": -1.69}}, "log10_of_the_desorption_rate_per_s": {"about": "Only an estimate, which takes the binding energy for the barrier. Its prefactor of 1e15 per second is assumed, and could be off by two or three powers of ten. Each 0.1 eV of error in the energy is about another, and r²SCAN+rVV10 mostly binds too strongly, so the true rate is probably higher, and may lie outside the range. A reaction may come first.", "150 °C": {"r²SCAN+rVV10": 9, "range_over_the_functionals": [8, 10]}, "300 °C": {"r²SCAN+rVV10": 10, "range_over_the_functionals": [10, 11]}}, "in_r²SCAN+rVV10": {"geometry": {"about": "A bond here is a distance within 0.4 Å of the sum of two covalent radii, or 0.3 Å with H, and a partial one within about 0.7 Å.", "binding": "Its H is near enough to the surface's Zn for a long or partial bond.", "bonds_to_the_surface": {"adsorbate H (which had bonds to 1 Si) to surface Zn (which had bonds to 3 O)": {"ang": [1.88], "bond_index_ICOBI": [0.06]}}, "height_of_its_lowest_Si_over_the_outermost_O_ang": 2.44, "its_most_changed_bonds_free_and_adsorbed_ang": {"Si–H": [[1.481, 1.515], [1.481, 1.474], [1.481, 1.477], [1.481, 1.485]]}, "largest_move_in_the_slab_but_for_H_ang": {"Zn": 0.2}, "shortest_distance_to_its_periodic_images_ang": 8.42}, "parts_of_the_energy_eV": {"straining_the_slab": 0.07, "straining_the_adsorbate": 0.04, "joining_the_two_in_those_shapes": -0.64}, "rVV10's_term_within_the_whole_eV": -0.17, "bader_charges_e": {"net_on_the_adsorbate's_atoms": 0.05, "at_its_closest_bonds_before_and_after": {"adsorbate H (which had bonds to 1 Si)": [-0.69, -0.68], "surface Zn (which had bonds to 3 O)": [1.25, 1.25]}}, "dipole_of_the_free_adsorbate_debye": 0.0, "shift_of_the_vacuum_level_on_adsorption_eV": -0.23, "vibrations": {"about": "Harmonic and unscaled. The slab is fixed. Modes against the surface are rough, and those under 100 cm⁻¹ aren't listed.", "free_per_cm": [2243, 2243, 2242, 2233, 977, 977, 908, 907, 907], "adsorbed_per_cm": [2280, 2247, 2217, 2076, 983, 963, 923, 881, 844, 361, 284, 212, 107], "change_of_zero_point_energy_on_adsorption_eV": 0.05}, "structure": {"about": "In Å, from the slab's nearest atom, with z along the outward normal.", "cell_ang": [[12.903, 0.0, 0.0], [0.0, 10.392, 0.0], [0.0, 0.0, 26.0]], "adsorbate": ["Si 0.39 -1.79 2.61", "H 1.72 -2.14 2.08", "H -0.49 -2.93 2.90", "H -0.32 -0.86 1.64", "H 0.55 -0.94 3.82"], "nearest_atoms_of_the_slab": ["Zn 0.00 0.00 0.00", "O 3.23 -3.33 0.16", "O -1.60 -0.74 -0.81", "O 0.02 -3.29 0.18", "Zn 1.64 -2.70 -0.68", "O 0.01 1.85 0.16", "O 1.61 -0.74 -0.79", "Zn -1.60 -2.70 -0.67", "Zn 3.23 0.07 -0.19", "Zn -3.21 0.08 -0.20", "Zn 0.01 -5.11 -0.18", "O -3.20 -3.32 0.17"]}}, "orbital_levels_from_the_vacuum_eV": {"about": "A thin slab's edges differ from a thick crystal's, and may be those of either face. An empty level within 1.2 eV of the vacuum is left out.", "r²SCAN+rVV10": {"clean_slab_over_the_whole_zone": {"highest_filled": -5.9, "lowest_empty": -4.64}, "free_adsorbate": {"highest_filled": -8.83}, "with_the_adsorbate_on_the_mesh": {"highest_filled": -5.68, "lowest_empty": -4.4, "shares_of_those_on_the_adsorbate": [0.0, 0.01]}}, "HSE06": {"clean_slab_over_the_whole_zone": {"highest_filled": -6.7, "lowest_empty": -4.16}, "free_adsorbate": {"highest_filled": -9.45}, "with_the_adsorbate_on_the_mesh": {"highest_filled": -6.5, "lowest_empty": -3.93, "shares_of_those_on_the_adsorbate": [0.0, 0.01]}}}, "runs_below": "They are those on the slab with its adsorbate, and any that ran out of memory. The references' had like inputs, and are left out with their warnings. The first steps were stopped after six on purpose, which the DFT code can call a failure.", "run_times": ["search for poses with the learned potential PET-MAD-S 1.6.0 and D3 (133 atoms): 778 s on 16 vCPUs (Intel Xeon).", "r²SCAN+rVV10 first steps from several poses in the DFT code, 3 runs (133 atoms): 287 to 392 s each on 8 vCPUs (AMD EPYC, Intel Xeon).", "r²SCAN+rVV10 relaxation, 5 runs (133 atoms): 39 to 111 s each on 8 vCPUs (AMD EPYC, Intel Xeon).", "relaxations with a learned potential, and not DFT (133 atoms): 20 s on one shared H100.", "r²SCAN+rVV10 forces at displaced structures, for vibrations, in the DFT code (133 atoms): 748 s on 8 vCPUs (AMD EPYC).", "r²SCAN+rVV10 single point, 3 runs (133 atoms): 99 to 161 s each on 8 vCPUs (AMD EPYC).", "rev-vdW-DF2 and RPBE single points, 2 runs (133 atoms): 42 to 43 s each on 8 vCPUs (AMD EPYC, Intel Xeon).", "HSE06 single point, 2 runs (133 atoms): 12 s each on one H200.", "ωB97M-V single point, 2 runs (133 atoms): 18 s each on one H200."]}